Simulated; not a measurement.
{"formula": "Yb2CdSe4", "space_group": "Fd-3m", "property": "band gap", "method": {"name": "HSE06, without phonons or spin–orbit coupling", "program": "dft", "known_error": "We have no test on such magnets, and in our tests on 44 magnetic insulators of 3d metals HSE06 missed the measured gap by 0.7 eV on average."}, "notes": ["Whether the gap is direct is judged in the zone of the magnetic cell, which is twice as large as the crystal's primitive cell and folds its bands.", "HSE06 with spin–orbit coupling isn't set up here for magnets.", "Spin–orbit coupling, which is left out, splits a partly filled f shell, and may change this gap markedly.", "The remaining notes are on the crystal's structure and ground state.", "r²SCAN binds trivalent Yb too weakly, by about 0.6 eV for each Yb atom beyond its usual error, and divalent YbCl₂ by 0.4, in our tests against measurement. It also puts Yb's filled 4f levels too high, which narrows the gap of a compound of divalent Yb or closes it.", "r²SCAN+rVV10 can give a metal moments that are too large, or that the real one lacks, and can choose the wrong order."], "caution": "The crystal's structure or ground state is in some doubt; see the notes after the results.", "values": {"band_gap_eV": 1.44, "gap_type": "indirect", "least_direct_gap_eV": 1.49, "band_gap_with_spin_orbit_eV": null, "sizes_of_the_largest_moments_within_atomic_spheres_μB": {"Yb": 0.97}}, "structure": {"origin_choice": 2, "cell": {"a": 11.569}, "sites": [["Yb", "16c", 0, 0, 0], ["Cd", "8b", 0.375, 0.375, 0.375], ["Se", "32e", 0.2433, 0.2433, 0.2433]], "relaxed_in": "r²SCAN+rVV10", "starting_structure": "a measured one from the Crystallography Open Database"}, "ground_state": {"method": "r²SCAN+rVV10", "program": "dft", "energy_above_hull_meV_per_atom": 66, "band_gap_eV": 0.0, "band_gap_with_spin_orbit_eV": 0.0, "magnetic_order": "antiferromagnetic", "kind_of_order_is_decided_in_this_method": false}, "notes_on_the_results": {"notes": ["The structure was relaxed as a metal's, since r²SCAN+rVV10 leaves it no gap.", "The remaining notes are on the crystal's structure and ground state.", "The magnetic order is undecided, since the lowest states are too close to rank with confidence.", "In its magnetic order, a distortion shifts atoms by up to 0.01 Å, which is averaged out in the structure that is given.", "With an open 4f shell on Yb, the crystal may really have a gap: in our tests r²SCAN left none in NaYbS₂, to which HSE06 gave 2.2 eV.", "Spin–orbit coupling takes the ground state's density of states at the Fermi level from 0.52 to 0.86 per eV per atom. So large a change may come from a sharp peak, and is then unreliable."]}, "run_times": {"this_property": ["HSE06 single point with band energies, 2 runs (28 atoms, 8 k-points, spin-polarised): 23 min (bands at 3 k-points) and 25 min (bands at 6 k-points) on 32 vCPUs (AMD EPYC)."]}}